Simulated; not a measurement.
{"formula": "Ba4PtO6", "space_group": "R-3c", "property": "surface energy and band edges", "of": {"face": "(1 1 -2 0)", "termination": "2 Ba, with 2 O at 0.19 Å beneath it as cut"}, "method": {"name": "r²SCAN on a slab, with HSE06 for the band edges that are marked so", "program": "dft", "known_error": "In our tests on ten faces, ionisation energies were on average 0.4 eV off in HSE06 and 0.8 in r²SCAN, and up to 1.1 and 1.7 too low (MgO), and seven faces' affinities 0.3 and 0.4 eV off on average, and up to 0.9 and 1.2; the surface energy is untested."}, "notes": ["The cut breaks 21.3 Ba–O (2.73 to 2.87 Å) bonds per nm², for the two new faces together.", "The slab is bare and stoichiometric. A learned potential (PET-OMat) chose its cut and starting positions, from which r²SCAN relaxed it, with its middle held. A reconstruction may have been missed.", "The values leave out spin–orbit coupling.", "The remaining notes are on the crystal's structure and ground state.", "In our tests on compounds of Rh, Ir, Pd, Pt or Au with oxygen or a halogen, the gap in r²SCAN was typically 30 to 50% narrower than HSE06's, which may itself be too wide."], "structure": {"cell": {"a": 10.244, "c": 12.706}, "sites": [["Ba", "6a", 0, 0, 0.25], ["Ba", "18e", 0.3689, 0, 0.25], ["Pt", "6b", 0, 0, 0], ["O", "36f", 0.0217, 0.1769, 0.4057]], "relaxed_in": "r²SCAN", "starting_structure": "a measured one from the Crystallography Open Database", "slab": {"atoms": 66, "thickness_A": 15.4, "surface_cell": {"a": 7.27, "b": 10.33, "gamma": 89.3}}}, "values": {"surface_energy_J_per_m2": 0.72, "ionisation_energy_eV": 2.72, "electron_affinity_eV": 0.51, "ionisation_energy_hse06_eV": 3.43, "electron_affinity_hse06_eV": 0.05, "tensile_surface_stress_averaged_over_directions_N_per_m": 0.8, "outer_atoms_move_out_from_slab_middle_A": {"Ba": -0.15}}, "ground_state": {"method": "r²SCAN", "program": "dft", "energy_above_hull_meV_per_atom": 0, "magnetic_order": "none"}, "run_times": {"this_property": ["The learned potential PET-OMat, first guess at the structure, which DFT may not use (22 atoms): 7 s on 4 vCPUs (Intel Xeon).", "The learned potential PET-OMat, screening and relaxations of candidate slabs, 3 runs (at most 128 atoms): from 2.1 min (1 face) to 8.4 min (12 faces) on 16 vCPUs (AMD EPYC), summing to 13 min.", "r²SCAN relaxation in a fixed cell (44 atoms, 6 k-points, cell with vacuum, 4 steps): 14 s on 16 vCPUs (AMD EPYC).", "r²SCAN single point (44 atoms, 6 k-points, cell with vacuum): 10 s on 16 vCPUs (AMD EPYC).", "r²SCAN single point, 2 runs (22 atoms): 10 s (30 k-points) and 27 s (84 k-points) on 4 vCPUs (AMD EPYC).", "r²SCAN relaxation in a fixed cell, 8 runs (cell with vacuum): from 16 s (66 atoms, 6 k-points, 6 steps) to 2.9 min (88 atoms, 6 k-points, 13 steps) on 16 vCPUs, summing to 11 min.", "r²SCAN single point, 14 runs: from 14 s (44 atoms, 9 k-points, cell with vacuum) to 2.9 min (66 atoms, 12 k-points, cell with vacuum) on 16 vCPUs, summing to 13 min.", "r²SCAN single point, 4 runs: from 15 s (22 atoms, 80 k-points) to 30 s (22 atoms, 30 k-points) on 4 vCPUs, summing to 89 s.", "r²SCAN single point with band energies, 4 runs (66 atoms, cell with vacuum): from 66 s (6 k-points, bands at 17 k-points) to 2.8 min (16 k-points, bands at 20 k-points) on 16 vCPUs (Intel Xeon), summing to 7.4 min.", "r²SCAN single point with band energies, 2 runs (22 atoms, bands at 1 k-point): 16 s (3×3×3 k-mesh) and 20 s (32 k-points) on 4 vCPUs (Intel Xeon).", "HSE06 single point with band energies (22 atoms, 32 k-points, bands at 2 k-points): 28 s on 16 vCPUs (AMD EPYC).", "HSE06 single point, 4 runs (44 atoms, cell with vacuum): from 1.8 min (4 k-points) to 3.6 min (6 k-points) on 16 vCPUs (Intel Xeon), summing to 10 min.", "Together these used 15 vCPU-hours.", "These runs were for 5 cuts of its faces together."]}}